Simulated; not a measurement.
{"formula": "Rb3Ce2BiTe6", "space_group": "C2/m", "property": "refractive index and optical absorption", "method": {"name": "r²SCAN+rVV10 by independent particles, moved to HSE06's gap, without excitons, local fields, phonons or spin–orbit coupling", "program": "dft", "known_error": "We have no test on magnets, and in our tests on 54 other crystals with direct gaps over 1.2 eV, it missed the refractive index measured below the gap by 3% on average."}, "notes": ["Spin–orbit coupling, which is left out, splits a partly filled f shell, and may change the gap and this spectrum markedly.", "The onsets share the error of HSE06's gap. We have no test on such magnets, and in our tests on 44 magnetic insulators of 3d metals HSE06 missed the measured gap by 0.7 eV on average.", "Coordinates of k are in the reciprocal axes of the conventional cell.", "The remaining notes are on the crystal's structure and ground state.", "r²SCAN leaves the 4f electron of trivalent Ce at the Fermi level, which can make an insulator a metal. A partly filled 4f shell has several states in r²SCAN, and a calculation can end in one that is up to 0.1 eV per atom above the lowest.", "With spin–orbit coupling a gap in r²SCAN+rVV10 is usually too narrow, so it needn't be nearer the real one than the gap without.", "r²SCAN+rVV10 can choose the wrong magnetic order, or give one to a crystal that really has none."], "caution": "Some of these results are doubtful; see the notes after them.", "structure": {"cell": {"a": 8.041, "b": 13.928, "c": 8.84, "beta": 107.66}, "sites": [["Rb", "2a", 0, 0, 0], ["Rb", "4g", 0, 0.3326, 0], ["Ce", "4h", 0, 0.1666, 0.5], ["Bi", "2d", 0, 0.5, 0.5], ["Te", "4i", 0.2399, 0, 0.7073], ["Te", "8j", 0.2336, 0.3353, 0.707]], "relaxed_in": "r²SCAN+rVV10", "starting_structure": "a calculated one from the Alexandria database"}, "values": {"refractive_index_at_long_wavelengths": 2.34, "electronic_permittivity": 5.49, "refractive_index_at_589_nm": 2.47, "refractive_index_at_589_nm_by_polarisation": {"perpendicular to the ab plane": 2.34, "along b": 2.53, "along a": 2.53}, "birefringence_at_long_wavelengths": 0.147, "birefringence_at_589_nm": 0.185, "abbe_number": 15, "onset_of_direct_absorption_at_1_per_μm_eV": 4.0, "onset_above_band_gap_eV": 1.29, "onset_of_direct_absorption_at_10_per_μm_eV": 4.27, "direct_absorption_at_589_nm_per_μm": 0, "efficiency_of_an_ideal_solar_cell_0.5_μm_thick_by_direct_absorption_percent": 1.2}, "ground_state": {"method": "r²SCAN+rVV10", "program": "dft", "energy_above_hull_meV_per_atom": 6, "magnetic_order": "ferromagnetic", "kind_of_order_is_decided_in_this_method": false}, "notes_on_the_results": {"notes": ["Every transition is moved up by 1.95 eV, which makes the least direct gap 2.94 eV, as in HSE06. The band gap in HSE06 is 2.71 eV, and without a phonon or the flip of a spin nothing is absorbed between the two.", "The transition across r²SCAN+rVV10's least direct gap, at a point near k = (0, 0.66, 0.49), is forbidden or nearly so: its Kane energy 2|p|²/m is under 0.01 eV. The first transition at that point whose mean Kane energy is 1 eV or more lies 1.84 eV higher.", "Direct absorption that is under 1 per μm, but can still matter in a thick piece, begins at the least direct gap of 2.94 eV.", "Some polarisation reaches 1 per μm at 3.73 eV, but from 3.77 to 3.99 eV none does, and only at 4.16 eV do they all. The first polarisation lies along b and the last perpendicular to the ab plane, 90° apart. In between, the strongest absorption falls back to 0.39 per μm, at 3.94 eV.", "Up to 10 eV, the mean ε₂, smoothed by 0.1 eV, has peaks of 17 at 5.1 eV and 7.0 at 7.1 eV.", "Sunlight (AM1.5G) offers 3.9 mA/cm² above the band gap of 2.71 eV, of which a film 500 nm thick on a mirror, with no reflection at its front, absorbs 0.5 by direct transitions. With only the radiative loss of a perfect absorber with that gap, a film's efficiency would be 1.2%. That is as uncertain as the absorption near the edge.", "The shift exceeds the gap that it corrects, so the strength of the absorption near the edge is uncertain. Where that absorption is strong, the index is uncertain too, even at long wavelengths. In a magnet one shift for all transitions is crude, and those within an ion's own shell, which colour many such crystals, are missing. With Bi, spin–orbit coupling could lower the edge by anything from almost nothing to about 1.2 eV, and no value from this spectrum is corrected for that. If p, d or f levels of Bi and Te form a band edge, spin–orbit coupling mixes them, which can brighten a weak or forbidden transition, though not one that parity forbids, and can shrink the spread between polarisations. r²SCAN+rVV10 misplaces the f levels of Ce, so the transitions from or to them are unreliable.", "A weaker band lies below the main absorption, and the onset at 1 per μm may be either's.", "The remaining notes are on the crystal's structure and ground state.", "The magnetic order is undecided, since the lowest states are too close to rank with confidence.", "The magnetic order is in doubt, since the runs that ranked the orders may have filled the orbitals differently.", "Beside the open 4f shell of trivalent Ce, the gap in r²SCAN+rVV10 usually opens at the 4f levels, and one of this size was typically a third of HSE06's in our tests."]}, "run_times": {"this_property": ["HSE06 single point with band energies (12 atoms, 3×3×3 k-mesh, bands at 7 k-points, spin-polarised): 10 min on 16 vCPUs (Intel Xeon).", "r²SCAN+rVV10 single point with independent-particle optics, 2 runs (12 atoms, 100 k-points, spin-polarised): 2.3 min (1 k-point for the optics, 46 empty bands) and 22 min (103 empty bands, k·p interpolation between the k-points) on 16 vCPUs (Intel Xeon).", "Together these used 9.1 vCPU-hours."]}}